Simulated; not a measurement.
{"formula": "La5Ag2N2", "space_group": "Ima2", "property": "electric field gradients and quadrupole couplings", "method": {"name": "r²SCAN+rVV10", "program": "dft", "known_error": "In our tests on 74 crystals, 83 quadrupole couplings of various elements lay typically 10% from the measured ones, and within 25% four times in five, though small ones can be far off."}, "notes": ["The gradients are for atoms at rest. Vzz is the tensor's principal value of largest size. A coupling is the size of eQVzz/h, for the isotope's tabulated quadrupole moment Q (Stone, IAEA, INDC(NDS)-0833, 2021). A site's number counts its element's sites in the structure's order.", "At La1, La2, La3 and Ag, a coarser mesh of k-points may change the gradient by up to a quarter, or by 0.04 × 10²¹ V/m² where it is small."], "values": {"sites": {"La1": {"Vzz_1e21_V_per_m2": -25.8, "asymmetry": 0.23, "isotope": "139La", "quadrupole_coupling_size_MHz": 128, "highest_NQR_line_MHz": 27.4}, "La2": {"Vzz_1e21_V_per_m2": -28.1, "asymmetry": 0.12, "isotope": "139La", "quadrupole_coupling_size_MHz": 140, "highest_NQR_line_MHz": 30.0}, "La3": {"Vzz_1e21_V_per_m2": -24.6, "asymmetry": 0.11, "isotope": "139La", "quadrupole_coupling_size_MHz": 123, "highest_NQR_line_MHz": 26.2}, "Ag": {"Vzz_1e21_V_per_m2": 8.01, "asymmetry": 0.33}, "N1": {"Vzz_1e21_V_per_m2": 1.83, "asymmetry": 0.03, "Vzz_axis": "towards a neighbouring La", "isotope": "14N", "quadrupole_coupling_size_MHz": 0.906, "highest_NQR_line_MHz": 0.686}, "N2": {"Vzz_1e21_V_per_m2": 0.77, "asymmetry": 0.42, "Vzz_axis": "at 82° to its shortest bond (to La)", "isotope": "14N", "quadrupole_coupling_size_MHz": 0.382, "highest_NQR_line_MHz": 0.327}}}, "structure": {"cell": {"a": 18.77, "b": 7.291, "c": 7.125}, "sites": [["La", "4b", 0.25, 0.1426, 0], ["La", "8c", 0.0151, 0.2425, 0.1203], ["La", "8c", 0.141, 0.5649, 0.9005], ["Ag", "8c", 0.1066, 0.5149, 0.3599], ["N", "4a", 0, 0, 0.3773], ["N", "4b", 0.25, 0.0699, 0.3327]], "relaxed_in": "r²SCAN+rVV10", "starting_structure": "a calculated one from the Alexandria database"}, "ground_state": {"method": "r²SCAN+rVV10", "program": "dft", "energy_above_hull_meV_per_atom": 70, "magnetic_order": "none"}, "notes_on_the_results": {"notes": ["By Löwdin's projections, N1's p orbital along the axis of Vzz holds 1.34 electrons, and the two across it 1.39 each on average; N2's p orbital along the axis of Vzz holds 1.36 electrons, and the two across it 1.37 each on average. These counts move charge from anions to cations, so they compare only between sites with like neighbours, and to about 0.03 electron. In our tests an imbalance of under 0.2 electron followed the gradient poorly."]}, "run_times": {"this_property": ["r²SCAN+rVV10 single point with electric field gradients, 2 runs (18 atoms): 31 s (200 k-points) and 46 s (392 k-points) on 16 vCPUs (AMD EPYC).", "r²SCAN+rVV10 single point (18 atoms, 200 k-points): 49 s on 16 vCPUs (AMD EPYC).", "Together these used 34 vCPU-minutes."]}}